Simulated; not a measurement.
{"series": "TiCpCl3* + SiH3* → TiCpCl2* + SiH3Cl* (Cp is cyclopentadienyl, C5H5), on the clean faces of conductors", "what_changes": "the face", "about": "These values are gathered from the members' own records, and the series may have further members that aren't given here. A pair of members is compared in the methods that have both. The methods disagree on it if two put it in opposite orders, each by more than any stated margin, and it's otherwise too close to tell if one is within that margin. Signs are counted likewise. A percentage is null where the mean size is within the margin. Agreement between methods doesn't show that they're right.", "quantities": [{"quantity": "the reaction's energy, in eV", "methods_and_checks": ["Plane-wave PAW DFT. rev-vdW-DF2 made the structures and vibrations, from starts that learned potentials proposed, and r²SCAN+rVV10, optB88-vdW and RPBE are single points on those structures. optB88-vdW is close kin to rev-vdW-DF2, so their agreement shows little, and RPBE has no dispersion, so it binds large fragments too weakly. A star marks what is adsorbed. Each fragment is alone in its cell on a clean face, where a film that grows is crowded and rough. Energies are electronic, with no zero-point energy unless they say so. Against 9 binding energies of H, O and small molecules on Ru, Rh and Ir, derived from measurements, the mean absolute error was 0.33 eV (29% of the mean size) in rev-vdW-DF2, 0.49 (43%) in r²SCAN+rVV10, 0.33 (29%) in optB88-vdW and 0.29 (25%) in RPBE. In rev-vdW-DF2, all of them were too strong. RPBE's error is mostly that of NH₃ and two alkanes, which it binds too weakly or not at all. In rev-vdW-DF2, 7 differences between them of over 0.2 eV (0.61 on average) were 25% off, and 100% had the right sign. So rev-vdW-DF2 missed our pass mark (0.2 eV and 25%, with differences under 50% off and 85% right in sign). Trends between faces are barely tested. No measured case had a halogen, a precursor or a large ligand, or was on Mo or a compound. In all 26 whole reactions that were checked against tabulated enthalpies (of metal halides, carbonyls and RuO₄), all four methods put the way from the gaseous precursor to the film too far uphill, by a mean 1.6 to 1.9 eV a molecule (47% to 57% of the mean size). Their spread doesn't show this error, and how it's shared among the steps is unknown."], "members": [{"member": "C49-TiSi₂(021)", "note": "TiCpCl3* is taken as it lands from the gas, with no full bond from its Ti to the slab. A form with one may be much lower, and may be the one in which it lands on another face. SiH3Cl* is taken as it lands from the gas, with no full bond from its Si to the slab. A form with one may be much lower, and may be the one in which it lands on another face. TiCpCl2* moves an atom of the slab by 1.26 Å, so it doesn't simply lie on the face as that was cut.", "rev-vdW-DF2": -0.65, "r²SCAN+rVV10": -0.4, "optB88-vdW": -0.65, "RPBE": -0.32}, {"member": "C54-TiSi₂(111)", "note": "TiCpCl3* is taken as it lands from the gas, with no full bond from its Ti to the slab. A form with one may be much lower, and may be the one in which it lands on another face. SiH3Cl* is taken as it lands from the gas, with no full bond from its Si to the slab. A form with one may be much lower, and may be the one in which it lands on another face. SiH3Cl* has a pose 0.24 eV lower in rev-vdW-DF2 that counts as broken, though its Si–H distance is only 1.93 Å, so its energy depends on where a bond is taken to end.", "rev-vdW-DF2": 0.08, "r²SCAN+rVV10": 0.12, "optB88-vdW": 0.07, "RPBE": 0.32}, {"member": "C54-TiSi₂(131)", "rev-vdW-DF2": -0.37, "r²SCAN+rVV10": -0.32, "optB88-vdW": -0.41, "RPBE": -0.57}, {"member": "TiSi(210)", "rev-vdW-DF2": -0.3, "r²SCAN+rVV10": -0.27, "optB88-vdW": -0.18, "RPBE": -0.24}, {"member": "Ti₅Si₃(0001)", "note": "TiCpCl3* is taken as it lands from the gas, with no full bond from its Ti to the slab. A form with one may be much lower, and may be the one in which it lands on another face. TiCpCl3* has no spin in r²SCAN+rVV10, which would make the slab a stronger magnet. Its energy includes rev-vdW-DF2's change with spin less the clean slab's, of -0.01 eV. TiCpCl3* had the program's warning on its electronic state: unconfirmed state. SiH3* has no spin in r²SCAN+rVV10, which would make the slab a stronger magnet. Its energy includes rev-vdW-DF2's change with spin less the clean slab's, of -0.02 eV. SiH3* had the program's warning on its electronic state: unconfirmed state. TiCpCl2* has no spin in r²SCAN+rVV10, which would make the slab a stronger magnet. Its energy includes rev-vdW-DF2's change with spin less the clean slab's, of -0.05 eV. TiCpCl2* had the program's warning on its electronic state: unconfirmed state. TiCpCl2* has a ring that lies on the slab, and holds its Ti by only one carbon, so it's well on the way to splitting. SiH3Cl* has no spin in r²SCAN+rVV10, which would make the slab a stronger magnet. Its energy includes rev-vdW-DF2's change with spin less the clean slab's, of -0.01 eV. SiH3Cl* had the program's warning on its electronic state: unconfirmed state.", "rev-vdW-DF2": -1.1, "r²SCAN+rVV10": -1.04, "optB88-vdW": -0.88, "RPBE": -0.45}], "agreement": {"margin": 0.05, "all methods but RPBE": {"on_each_member's_sign": {"agree": 5, "disagree": 0}, "on_each_pair's_order": {"agree": 9, "disagree": 0, "too_close_to_tell": 1}}, "all methods": {"on_each_member's_sign": {"agree": 5, "disagree": 0}, "on_each_pair's_order": {"agree": 7, "disagree": 2, "too_close_to_tell": 1}}, "r²SCAN+rVV10 against rev-vdW-DF2": {"on_each_member's_sign": {"agree": 5, "disagree": 0}, "on_each_pair's_order": {"agree": 9, "disagree": 0, "too_close_to_tell": 1}, "mean_difference": 0.086, "mean_absolute_difference_as_percent_of_the_mean_size": 17.2, "mean_absolute_difference_in_changes_between_members_as_percent_of_their_mean_size": 17.0}, "optB88-vdW against rev-vdW-DF2": {"on_each_member's_sign": {"agree": 5, "disagree": 0}, "on_each_pair's_order": {"agree": 10, "disagree": 0}, "mean_difference": 0.058, "mean_absolute_difference_as_percent_of_the_mean_size": 15.6, "mean_absolute_difference_in_changes_between_members_as_percent_of_their_mean_size": 24.0}, "RPBE against rev-vdW-DF2": {"on_each_member's_sign": {"agree": 5, "disagree": 0}, "on_each_pair's_order": {"agree": 8, "disagree": 2}, "mean_difference": 0.216, "mean_absolute_difference_as_percent_of_the_mean_size": 59.2, "mean_absolute_difference_in_changes_between_members_as_percent_of_their_mean_size": 72.7}}}, {"quantity": "the barrier, as the rise from the reactants to the highest of them, the top and the products, in eV", "methods_and_checks": ["Plane-wave PAW DFT. rev-vdW-DF2 made the structures and vibrations, from starts that learned potentials proposed, and r²SCAN+rVV10, optB88-vdW and RPBE are single points on those structures. optB88-vdW is close kin to rev-vdW-DF2, so their agreement shows little, and RPBE has no dispersion, so it binds large fragments too weakly. A star marks what is adsorbed. Each fragment is alone in its cell on a clean face, where a film that grows is crowded and rough. Energies are electronic, with no zero-point energy unless they say so. Against 15 barriers of small molecules on Ru, Rh, Ir and NiAl, derived from measurements (three are those of functionals that match molecular beams, one of them RPBE), the mean absolute error was 0.41 eV (46% of the mean size) in rev-vdW-DF2, 0.50 (55%) in r²SCAN+rVV10, 0.35 (39%) in optB88-vdW and 0.16 (18%) in RPBE. On average rev-vdW-DF2 put the 7 from the gas 0.56 eV (77%) too low, the 5 splittings on the surface 0.29 eV (31%) too low and the 3 recombinations 0.28 eV (22%) too high. In rev-vdW-DF2, 29 differences between them of over 0.2 eV (0.87 on average) were 58% off, and 86% had the right sign. So rev-vdW-DF2 missed our pass mark (0.2 eV and 25%, with differences under 50% off and 85% right in sign). RPBE met it. Trends between faces are barely tested. No measured case had a halogen, a precursor or a large ligand, or was on Mo or a silicide. In all 26 whole reactions that were checked against tabulated enthalpies (of metal halides, carbonyls and RuO₄), all four methods put the way from the gaseous precursor to the film too far uphill, by a mean 1.6 to 1.9 eV a molecule (47% to 57% of the mean size). Their spread doesn't show this error, and how it's shared among the steps is unknown."], "members": [{"member": "C49-TiSi₂(021)", "note": "On the lowest proposed path DFT couldn't converge this step's saddle, so the barrier is only an estimate, which may be too high or too low. TiCpCl3* is taken as it lands from the gas, with no full bond from its Ti to the slab. A form with one may be much lower, and may be the one in which it lands on another face. SiH3Cl* is taken as it lands from the gas, with no full bond from its Si to the slab. A form with one may be much lower, and may be the one in which it lands on another face. TiCpCl2* moves an atom of the slab by 1.26 Å, so it doesn't simply lie on the face as that was cut. The minimum just before the top, with the reactants side by side, lies 0.30 eV below them apart, so the barrier from there is that much higher.", "rev-vdW-DF2": 1.26, "r²SCAN+rVV10": 1.44, "optB88-vdW": 1.16, "RPBE": 1.3}, {"member": "C54-TiSi₂(111)", "note": "On the lowest proposed path DFT couldn't converge this step's saddle, so the barrier is only an estimate, which may be too high or too low. TiCpCl3* is taken as it lands from the gas, with no full bond from its Ti to the slab. A form with one may be much lower, and may be the one in which it lands on another face. SiH3Cl* is taken as it lands from the gas, with no full bond from its Si to the slab. A form with one may be much lower, and may be the one in which it lands on another face. SiH3Cl* has a pose 0.24 eV lower in rev-vdW-DF2 that counts as broken, though its Si–H distance is only 1.93 Å, so its energy depends on where a bond is taken to end.", "rev-vdW-DF2": 0.46, "r²SCAN+rVV10": 0.45, "optB88-vdW": 0.54, "RPBE": 1.02}, {"member": "C54-TiSi₂(131)", "rev-vdW-DF2": 1.94, "r²SCAN+rVV10": 2.05, "optB88-vdW": 1.86, "RPBE": 1.8}, {"member": "TiSi(210)", "rev-vdW-DF2": 0.23, "r²SCAN+rVV10": 0.25, "optB88-vdW": 0.26, "RPBE": 0.24}, {"member": "Ti₅Si₃(0001)", "note": "TiCpCl3* is taken as it lands from the gas, with no full bond from its Ti to the slab. A form with one may be much lower, and may be the one in which it lands on another face. TiCpCl3* has no spin in r²SCAN+rVV10, which would make the slab a stronger magnet. Its energy includes rev-vdW-DF2's change with spin less the clean slab's, of -0.01 eV. TiCpCl3* had the program's warning on its electronic state: unconfirmed state. SiH3* has no spin in r²SCAN+rVV10, which would make the slab a stronger magnet. Its energy includes rev-vdW-DF2's change with spin less the clean slab's, of -0.02 eV. SiH3* had the program's warning on its electronic state: unconfirmed state. TiCpCl2* has no spin in r²SCAN+rVV10, which would make the slab a stronger magnet. Its energy includes rev-vdW-DF2's change with spin less the clean slab's, of -0.05 eV. TiCpCl2* had the program's warning on its electronic state: unconfirmed state. TiCpCl2* has a ring that lies on the slab, and holds its Ti by only one carbon, so it's well on the way to splitting. SiH3Cl* has no spin in r²SCAN+rVV10, which would make the slab a stronger magnet. Its energy includes rev-vdW-DF2's change with spin less the clean slab's, of -0.01 eV. SiH3Cl* had the program's warning on its electronic state: unconfirmed state. The top has no spin in r²SCAN+rVV10, which would make the slab a stronger magnet. Its energy includes rev-vdW-DF2's change with spin less the clean slab's, of -0.01 eV. The top had the program's warning on its electronic state: unconfirmed state.", "rev-vdW-DF2": 2.15, "r²SCAN+rVV10": 2.31, "optB88-vdW": 2.14, "RPBE": 2.38}], "agreement": {"margin": 0.05, "all methods but RPBE": {"on_each_member's_sign": {"agree": 5, "disagree": 0}, "on_each_pair's_order": {"agree": 10, "disagree": 0}}, "all methods": {"on_each_member's_sign": {"agree": 5, "disagree": 0}, "on_each_pair's_order": {"agree": 10, "disagree": 0}}, "r²SCAN+rVV10 against rev-vdW-DF2": {"on_each_member's_sign": {"agree": 5, "disagree": 0}, "on_each_pair's_order": {"agree": 10, "disagree": 0}, "mean_difference": 0.092, "mean_absolute_difference_as_percent_of_the_mean_size": 7.9, "mean_absolute_difference_in_changes_between_members_as_percent_of_their_mean_size": 9.8}, "optB88-vdW against rev-vdW-DF2": {"on_each_member's_sign": {"agree": 5, "disagree": 0}, "on_each_pair's_order": {"agree": 10, "disagree": 0}, "mean_difference": -0.016, "mean_absolute_difference_as_percent_of_the_mean_size": 5.0, "mean_absolute_difference_in_changes_between_members_as_percent_of_their_mean_size": 8.8}, "RPBE against rev-vdW-DF2": {"on_each_member's_sign": {"agree": 5, "disagree": 0}, "on_each_pair's_order": {"agree": 10, "disagree": 0}, "mean_difference": 0.14, "mean_absolute_difference_as_percent_of_the_mean_size": 16.2, "mean_absolute_difference_in_changes_between_members_as_percent_of_their_mean_size": 30.5}}}]}